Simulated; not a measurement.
{"formula": "Co2Pd6Cu", "space_group": "Fmmm", "property": "orbital make-up of the electronic states", "method": {"name": "r²SCAN, with Löwdin's projections of the states", "program": "our DFT code", "known_error": "In our tests on 61 crystals, our DFT code and VASP agreed within 0.05 eV on a centre and 1 point on a share nine times in ten, but another choice of orbitals often changes a share by 10 to 60% of itself, and typically moves a centre by 0.1 eV, or by 0.3 for an early metal's d and 0.7 for a metal's p."}, "notes": ["Our DFT code projects the states on free atoms' orbitals, made orthogonal by Löwdin's method, and our own script averages over energy, so counts and shares are approximate.", "A shell's centre is the mean energy of the middle 80% of its filled states, over all its element's atoms, and its marks are the means around their 10% and 90% points. Its count includes its share of the bonds, so a formally empty shell has one too.", "Energies are from the Fermi level, and states are counted down to −12 eV. A shell may have gaps between its marks, so its centre is a mean and needn't be a level. Weight in a distant band can pull a mark far out, and the centre too.", "Densities of states are of both spins, and are converged to about 5%, except beside narrow peaks and in dips. Those at the Fermi level are averaged over about 0.1 eV, so beside a steep edge they take in its tail.", "The rest of the states lies in shells that aren't named, such as most elements' outer s, or in no orbital, as between the atoms. Most metals' empty p shells aren't projected on, so their neighbours' counts and shares take in part of that weight.", "The remaining notes are on the crystal's structure and ground state.", "r²SCAN puts the magnetic metals Cr, Fe and Co too low in energy beside many of their compounds, so one that has been made can seem unstable, most of all where that element is among its competing phases.", "r²SCAN can give a metal moments that are too large, or that the real one lacks, and can choose the wrong order."], "values": {"filled_shells": {"Co 3d": {"electrons_per_atom": 7.5, "centre_eV": -2.68, "lower_mark_eV": -4.8, "upper_mark_eV": -0.6}, "Pd 4d": {"electrons_per_atom": 9.4, "centre_eV": -2.75, "lower_mark_eV": -4.8, "upper_mark_eV": -0.8}, "Cu 3d": {"electrons_per_atom": 9.7, "centre_eV": -2.43, "lower_mark_eV": -4.1, "upper_mark_eV": -1.0}}, "states_at_the_fermi_level_per_eV_per_atom": 0.5, "mean_states_per_eV_per_atom_in_ranges_from_the_fermi_level": {"−1.5 to 0 eV": 1.62, "−0.3 to 0 eV": 0.84, "0 to 0.3 eV": 0.43, "0 to 1.5 eV": 0.6}, "shares_at_the_fermi_level_percent": {"Pd 4d": 54, "Co 3d": 21, "Cu 3d": 4, "the rest": 21}, "states_at_the_fermi_level_per_eV_per_atom_of_its_element": {"Co 3d": 0.47, "Pd 4d": 0.41, "Cu 3d": 0.19}}, "structure": {"cell": {"a": 3.877, "b": 11.151, "c": 11.578}, "sites": [["Co", "8i", 0, 0, 0.3344], ["Pd", "8h", 0, 0.3416, 0], ["Pd", "16m", 0, 0.1573, 0.1672], ["Cu", "4a", 0, 0, 0]], "relaxed_in": "r²SCAN", "starting_structure": "a calculated one from the Alexandria database"}, "ground_state": {"method": "r²SCAN", "program": "our DFT code", "energy_above_hull_meV_per_atom": 5, "magnetic_order": "ferromagnetic"}, "notes_on_the_results": {"notes": ["Within 1.5 eV of the Fermi level the density of states, per eV and atom and averaged over about 0.1 eV, is highest (2.22) at −1.20 eV. Within 1.5 eV of the Fermi level it is lowest (0.42) at +0.15 eV."]}, "run_times": {"this_property": ["Our DFT code, r²SCAN single point with density of states (9 atoms, 10×10×10 k-mesh, 19×19×19 k-mesh for the density of states, spin-polarised): 2.9 min on 16 vCPUs (AMD EPYC)."]}}